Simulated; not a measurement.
{"formula": "HfTiSe4", "space_group": "P2/m", "property": "spin–orbit splittings at the band edges", "method": {"name": "r²SCAN with spin–orbit coupling", "program": "dft", "known_error": "In our tests on 11 semiconductors with no atom heavier than tellurium, r²SCAN's split-off energies were typically 5% under the measured ones (in Carrier and Wei, arXiv:cond-mat/0403409), while its gaps are usually too narrow, and its spin splittings have had only one test against measurement (Sakano et al., arXiv:1205.3005)."}, "notes": ["The bands, and so the gap, were made self-consistent with spin–orbit coupling, with no atom moved."], "caution": "The crystal's structure or ground state is in some doubt; see the notes after the results.", "values": {"r²SCAN_gap_without_the_coupling_eV": 0.08, "r²SCAN_gap_with_the_coupling_eV": 0.0}, "structure": {"cell": {"a": 6.129, "b": 3.657, "c": 6.335, "beta": 90.04}, "sites": [["Hf", "1a", 0, 0, 0], ["Ti", "1f", 0, 0.5, 0.5], ["Se", "2m", 0.2472, 0, 0.3429], ["Se", "2n", 0.2543, 0.5, 0.8241]], "relaxed_in": "r²SCAN+rVV10", "starting_structure": "a calculated one from the Materials Project"}, "ground_state": {"method": "r²SCAN+rVV10", "program": "dft", "energy_above_hull_meV_per_atom": 15, "magnetic_order": "none"}, "notes_on_the_results": {"notes": ["With the coupling any gap is under 0.05 eV in this functional, so there are no band edges to tell of.", "HSE06 with the coupling keeps a gap, of 0.27 eV.", "The remaining notes are on the crystal's structure and ground state.", "In r²SCAN+rVV10, a gap as narrow as this crystal's is often half the real one, or less."]}, "run_times": {"this_property": ["r²SCAN single point, 2 runs (6 atoms): 7 s (60 k-points) and 22 s (576 k-points) on 4 vCPUs (AMD EPYC).", "r²SCAN single point with band energies (6 atoms, 320 k-points, bands at 435 k-points): 12 s on 16 vCPUs (AMD EPYC).", "r²SCAN single point with band energies (6 atoms, 320 k-points, bands at 37 k-points): 22 s on 4 vCPUs (AMD EPYC).", "r²SCAN+SOC single point with band energies (6 atoms, 180 k-points, with a search for the band edges over many further k-points): 15 s on 16 vCPUs (AMD EPYC).", "Together these used 11 vCPU-minutes."]}}